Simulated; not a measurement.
{"material": "amorphous Ge₁₆Ag₁₂Te₇₂", "family": "selector and phase-change alloys", "design": {"base": "Te", "second": "Ag", "second_percent": 12, "third": "Ge", "third_percent": 16, "fourth": null, "fourth_percent": 0}, "nominal_atomic_percent": {"Ag": 12.0, "Ge": 16.0, "Te": 72.0}, "method": "One cell of this glass, which learned potentials quenched from the melt and DFT then relaxed. One cell's values scatter about the glass's. The melts were cooled under a load, which was chosen to bring six trial glasses near their measured densities. So fast a quench leaves more disorder than a real glass has, and the composition may really crystallise or unmix. VASP then calculated the cells in r²SCAN+rVV10 at one k-point, without spin. A cell counts as relaxed if no force is over 0.15 eV/Å. A learned potential proposes how the ions follow a strain or a field, and directions in which it slides are pinned. That can leave one cell's modulus a fifth too high. The moduli are Voigt's averages, an upper bound. Neighbours are counted within 0.4 Å of the sum of their covalent radii but not across four-membered rings, and their means are over the atoms. The mean bond length averages each kind of bond's median. The formation energy is from the elements' crystals and molecules, whose runs had their own cutoff and k-meshes, with no correction. The electrons' responses are plain r²SCAN's. The spectrum is of independent electrons on a finer mesh, with the empty bands raised by HSE06's shift. Tauc's line is fitted where α is 100,000 to 400,000 per cm. The index is at 1550 nm, from that spectrum alone. The index leaves out the defects' absorption, below the Tauc gap or under 0.25 eV in r²SCAN. A nearly gapless cell's index can be a fifth from the others'.", "check_against_measurements": {"summary": "Against measurements on chalcogenide films and glasses, this method's mean error, and its root-mean-square error in a change, were: density 3% low and 4% (32 cases, and 1 with no value); Young's modulus 14% low and 20% (32 cases); index 7% high and 11% (18 cases); dielectric constant κ 4% high and 24% (8 cases, and 2 with no value); Tauc gap 22% low and 29% (27 cases). Over amorphous materials of all sorts, they were 1% high and 2% for 50 bond lengths, and 1% high and 13% for 53 coordination numbers. Between like materials the Tauc gap did no better than predicting no change. There were too few cases to judge dielectric constant κ. No formation energy or thermal conductivity was compared.", "properties": {"density": {"bar": "met", "least_change_taken_as_resolved": "10%"}, "Young's modulus": {"bar": "missed, with an error in a change of 20%, against a bar of 13% and 44% for predicting no change", "least_change_taken_as_resolved": "22%"}, "refractive index": {"bar": "missed, with an error in a change of 11%, against a bar of 3.5% and 22% for predicting no change", "least_change_taken_as_resolved": "13%"}, "mean bond length": {"bar": "missed, with an error in a change of 2.7% among films, against a bar of 2% and 22% for predicting no change", "least_change_taken_as_resolved": "4%"}, "mean coordination number": {"bar": "missed, with an error in a change of 13% (15% among films), against a bar of 10% and 69% for predicting no change", "least_change_taken_as_resolved": "17%"}}, "failed": {"Tauc gap, between like materials": "an error in a change of 29%, against a bar of 9% and 24% for predicting no change"}}, "atoms_in_the_cell": {"Ag": 12, "Ge": 16, "Te": 72}, "density_g_per_cm3": 6.09, "youngs_modulus_gpa": 28.313, "mean_coordination": 3.2, "mean_bond_length_angstrom": 2.799, "formation_energy_ev_per_atom": 0.066, "refractive_index": 4.644, "bulk_modulus_gpa": 25.167, "shear_modulus_gpa": 10.786, "hse06_gap_between_levels_at_gamma_ev": 0.344, "failures": ["It gave no response to a field. Its gap in r²SCAN is under 0.25 eV, which is too narrow for a finite field."], "structure_from_the_learned_potential": {"cubic_cell_side_angstrom": 14.563, "positions_angstrom": {"Ag": [[7.119, 9.121, 1.653], [5.361, 12.76, 1.965], [13.517, 5.909, 14.49], [7.638, 1.948, 12.347], [2.997, 12.859, 5.087], [13.754, 14.518, 11.429], [13.6, 2.458, 5.188], [8.868, 10.491, 3.867], [0.68, 8.682, 2.805], [8.985, 4.589, 12.152], [5.169, 0.499, 11.268], [7.527, 13.19, 6.372]], "Ge": [[14.328, 1.091, 13.706], [1.809, 12.475, 9.573], [4.519, 6.449, 7.864], [3.943, 7.216, 12.499], [2.625, 13.817, 13.621], [12.148, 8.007, 10.678], [13.876, 13.024, 6.614], [11.582, 8.154, 2.62], [9.962, 10.89, 9.79], [12.239, 9.63, 14.351], [3.111, 5.182, 9.475], [12.772, 3.88, 11.19], [7.456, 10.526, 11.855], [6.928, 3.352, 4.161], [10.32, 1.292, 3.864], [8.156, 6.436, 7.831]], "Te": [[9.405, 4.543, 9.385], [7.215, 5.206, 14.112], [13.666, 4.556, 8.771], [8.461, 2.231, 2.045], [12.237, 2.896, 2.786], [10.116, 14.199, 7.297], [3.42, 3.06, 13.188], [3.124, 3.341, 5.787], [10.237, 8.016, 0.36], [6.481, 7.876, 13.676], [3.362, 7.913, 6.011], [2.572, 10.377, 3.878], [0.938, 8.687, 9.12], [0.864, 4.546, 4.786], [4.223, 0.213, 3.449], [11.697, 6.544, 8.431], [14.159, 8.343, 13.15], [2.121, 2.948, 8.647], [5.921, 13.374, 8.874], [6.22, 8.791, 5.653], [8.661, 13.766, 13.969], [14.113, 0.159, 8.566], [0.951, 11.973, 14.247], [8.014, 13.831, 2.182], [3.226, 10.271, 10.507], [11.924, 1.863, 7.386], [2.617, 6.144, 0.063], [5.392, 2.161, 9.09], [1.366, 6.558, 10.889], [11.487, 5.781, 12.441], [12.905, 10.399, 2.241], [4.922, 10.863, 12.8], [6.238, 4.761, 6.886], [12.48, 10.8, 9.219], [5.763, 2.045, 14.34], [11.474, 1.57, 11.149], [9.491, 8.609, 10.983], [0.783, 6.728, 6.692], [0.512, 0.096, 4.96], [6.366, 11.366, 4.514], [9.606, 3.12, 5.824], [13.83, 11.739, 11.595], [11.44, 11.715, 13.095], [12.655, 0.335, 1.136], [13.586, 6.458, 2.639], [4.364, 10.147, 1.731], [10.476, 12.147, 2.437], [4.392, 3.666, 2.988], [4.94, 4.863, 11.375], [6.109, 10.478, 8.882], [0.854, 10.93, 6.723], [1.991, 8.929, 0.186], [0.165, 13.407, 2.435], [2.033, 1.267, 0.634], [7.301, 7.098, 3.595], [8.1, 2.001, 9.652], [10.349, 8.406, 4.884], [13.046, 9.475, 5.707], [8.531, 10.939, 14.399], [0.046, 3.684, 13.068], [6.159, 0.964, 5.296], [10.263, 2.175, 13.596], [3.388, 13.705, 7.717], [5.272, 13.633, 13.714], [2.281, 0.096, 11.185], [4.76, 6.362, 2.374], [6.273, 7.444, 9.547], [8.648, 12.898, 10.879], [11.561, 12.088, 5.842], [8.665, 10.665, 7.53], [11.131, 5.008, 4.433], [9.076, 5.165, 1.771]]}}, "structure_relaxed_by_dft": {"cubic_cell_side_angstrom": 14.698, "positions_angstrom": {"Ag": [[7.568, 8.947, 1.661], [5.482, 12.87, 1.864], [13.689, 6.092, 14.628], [7.586, 2.045, 12.403], [2.846, 13.196, 5.023], [13.995, 0.017, 11.523], [13.686, 2.523, 5.284], [9.059, 10.538, 3.742], [0.698, 8.839, 2.939], [9.157, 4.64, 12.15], [5.227, 0.54, 11.359], [7.604, 13.118, 6.479]], "Ge": [[14.45, 1.12, 13.821], [1.871, 12.608, 9.538], [4.586, 6.385, 7.9], [3.86, 7.276, 12.714], [2.656, 13.955, 13.735], [12.198, 8.095, 10.894], [13.907, 13.193, 6.726], [11.744, 8.24, 2.665], [9.977, 11.055, 9.846], [12.387, 9.809, 14.541], [3.098, 5.253, 9.566], [12.909, 3.9, 11.359], [7.381, 10.552, 12.071], [6.985, 3.26, 4.216], [10.446, 1.395, 3.825], [8.271, 6.385, 7.764]], "Te": [[9.533, 4.547, 9.397], [7.458, 5.346, 14.148], [13.804, 4.581, 8.945], [8.523, 2.349, 2.01], [12.47, 2.89, 2.756], [10.168, 14.4, 7.426], [3.405, 3.145, 13.308], [3.163, 3.244, 5.938], [10.372, 8.148, 0.411], [6.506, 7.937, 13.868], [3.395, 7.858, 6.095], [2.508, 10.621, 4.031], [0.815, 8.794, 9.238], [0.931, 4.54, 4.965], [4.347, 0.156, 3.412], [11.818, 6.601, 8.651], [14.377, 8.544, 13.337], [2.105, 2.976, 8.807], [5.991, 13.463, 8.989], [6.383, 8.735, 5.718], [8.644, 13.846, 14.151], [14.176, 0.262, 8.655], [0.979, 12.103, 14.327], [8.129, 14.012, 2.25], [3.434, 10.377, 10.406], [11.92, 1.997, 7.413], [2.619, 6.146, 0.185], [5.308, 2.27, 9.237], [1.4, 6.696, 10.99], [11.64, 5.88, 12.555], [13.018, 10.528, 2.368], [4.714, 11.005, 12.898], [6.318, 4.66, 6.943], [12.516, 11.081, 9.227], [5.757, 2.044, 14.445], [11.592, 1.58, 11.211], [9.534, 8.747, 11.086], [0.865, 6.758, 6.822], [0.378, 0.079, 4.962], [6.509, 11.22, 4.434], [9.72, 3.275, 5.771], [13.916, 11.897, 11.64], [11.559, 11.852, 13.159], [12.776, 0.269, 1.089], [13.761, 6.564, 2.678], [4.54, 10.252, 2.049], [10.639, 12.361, 2.534], [4.426, 3.58, 3.096], [4.912, 4.984, 11.526], [6.016, 10.547, 8.824], [0.748, 11.074, 6.86], [2.024, 8.91, 0.43], [0.137, 13.549, 2.407], [2.028, 1.303, 0.605], [7.43, 6.979, 3.667], [8.078, 1.999, 9.707], [10.433, 8.444, 4.917], [12.992, 9.525, 5.76], [8.535, 11.038, 14.532], [14.656, 3.747, 13.321], [6.351, 0.743, 5.251], [10.239, 2.227, 13.554], [3.481, 13.766, 7.706], [5.314, 13.798, 13.769], [2.348, 0.103, 11.263], [4.905, 6.275, 2.413], [6.401, 7.532, 9.463], [8.544, 12.963, 10.98], [11.513, 12.23, 6.051], [8.827, 10.738, 7.493], [11.473, 5.063, 4.37], [9.268, 5.216, 1.71]]}}, "run_times": ["melt and quench on the learned potential PET-MAD-S 1.6 (with VASP's single points, to correct its pressure), 6 runs (100 atoms): 4,481 to 6,094 s each on 4 vCPUs (AMD EPYC).", "r²SCAN+rVV10 relaxation in VASP, 6 runs (100 atoms): 717 to 4,067 s each on 16 vCPUs (AMD EPYC, Intel Xeon).", "a step, with no result, 4 runs: 78 to 155 s each on 16 vCPUs (AMD EPYC, Intel Xeon).", "r²SCAN+rVV10 elastic constants in VASP, 5 runs (100 atoms): 783 to 2,029 s each on 16 vCPUs (AMD EPYC, Intel Xeon).", "HSE06 levels in VASP, 4 runs (100 atoms): 336 to 352 s each on 16 vCPUs (AMD EPYC).", "r²SCAN optical spectrum in VASP, 4 runs (100 atoms): 745 to 1,123 s each on 16 vCPUs (AMD EPYC).", "r²SCAN+rVV10 elastic constants in VASP, with no result: 200 s on 16 vCPUs (Intel Xeon)."]}